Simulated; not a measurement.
{"material": "amorphous SiO₂/largely crystalline HfO₂ with an oxide layer of 50% B and 50% Bi", "family": "dipole layers between amorphous silica and largely crystalline hafnia", "design": {"dopant": "Bi", "codopant": "B", "share": 50}, "added_cations_1e14_per_cm2": {"B": 3.63, "Bi": 3.63}, "method": "Learned potentials made this structure. NEP89 quenched the two films, and PET-MAD relaxed them, and then, with every mass set to 25 u, melted the middle of the stack at 5000 K, held it at 3200 K for 4.5 ps, cooled it to 1400 K in 9 ps and then to 100 K, and relaxed it. r²SCAN at 500 eV (PAW, Γ point, dipole correction) then relaxed it for up to 12 steps, towards 0.12 eV/Å. Atoms tagged 0 stayed where the potentials put them, and those tagged 2 moved as one body. The undoped stacks' and crystalline oxides' values were calculated beforehand in the DFT code, with the same PAW files. A threshold shift is the vacuum step of a blank, which is the same stack with a layer of HfO₂, less this stack's.", "check_against_measurements": "This method missed its check: for six elements, differences between mean shifts were 0.32 V off, where 0.25 was allowed and predicting no change gives 0.44. That supports a large change's direction, and not its size. The other quantities are unchecked. No measured shift was compared for B. No measured shift was compared for Bi.", "limits": "There is no silicon channel, gate metal or fixed charge, and the layer was put at the interface by hand. The potentials have no explicit long-range electrostatics. PET-MAD's energies favour large dipoles more than r²SCAN's do, so it probably exaggerates differences between layers. The slab's free faces can set its gap. The melt's height is fixed by an assumed volume for each oxide, which the added thickness mostly repeats.", "note": "This is one small glass. Its step scatters from glass to glass by 0.6 to 1.2 V, depending on the layer, so only the mean of many is a prediction. A state's shares are as the DFT code divides it among the atoms, and another division would give other shares.", "zero_of_the_shifts": "The blank only adds HfO₂ to HfO₂, which should shift nothing, yet its vacuum step lies 0.26 ± 0.05 V from that of the stack with no layer, for an unknown cause. So the zero of these shifts is unsure by about that much, and those from the blank were mostly more negative than the measured ones.", "threshold_shift_of_all_cells_V": {"mean": -0.601, "standard_error": 0.066, "cells": 128, "mean_from_the_stack_with_no_layer": -0.336}, "r2SCAN": {"vacuum_step_hafnia_less_silica_eV": 0.643, "slab_gap_eV": 3.545, "highest_filled_state_shares": {"Si": 0.0, "O": 0.96, "Hf": 0.04, "Bi": 0.0, "B": 0.0}, "lowest_empty_state_shares": {"Si": 0.03, "O": 0.46, "Hf": 0.04, "Bi": 0.44, "B": 0.03}, "threshold_shift_V": -1.04, "largest_force_left_eV_per_angstrom": 0.052, "dopants": {"B": {"effective_coordination_number": 2.96, "oxygen_bond_angstrom": 1.369, "share_of_its_oxygens_on_Si": 0.18, "share_of_its_oxygens_on_Hf": 0.64}, "Bi": {"effective_coordination_number": 3.82, "oxygen_bond_angstrom": 2.208, "share_of_its_oxygens_on_Si": 0.36, "share_of_its_oxygens_on_Hf": 0.64}}, "Si_O_Si_bridges": 44, "oxygens_on_one_Si": 8, "O_O_bonds": 0}, "structure_from_the_learned_potentials": {"cell_angstrom": [10.5, 10.5, 30.0], "elements": "Si O O Si Si Si Si O O Si Si O Si O O O O O O Si O O Si O O O O Si O Si O Si O O O O O O Si O O O Si O Si O Si Si O Si O Si Si O O Si O O O O O O O Si O Si O O O O O O O O O O Hf O O O O O O Hf Hf O Hf Hf Hf Hf O Hf O O Hf Hf Hf O O O O O O Hf Hf O O O O O O O Hf O O Hf O O O O O Hf O Hf O O O O O O O Hf O Hf O Hf Hf O O O Hf O Hf Hf O Bi B O O O B O B Bi O B O O Bi O O Bi O O", "tags": "11100111110010101000110110011010100010101011100001110010100110110111010111121121121111111211121121112122112111212211122121112212122112112111221111111111111111111111", "positions_angstrom": [[0.754, 0.338, 13.194], [4.758, 4.697, 10.713], [3.316, 8.021, 11.476], [3.596, 3.694, 6.6], [5.059, 10.08, 8.42], [7.461, 3.02, 12.398], [5.452, 5.243, 12.107], [10.023, 10.236, 12.295], [8.879, 3.075, 13.149], [1.853, 7.275, 11.668], [6.963, 6.134, 8.188], [6.933, 4.547, 8.478], [9.889, 9.257, 10.988], [4.485, 0.013, 5.21], [4.916, 5.721, 15.629], [4.47, 0.942, 7.724], [1.628, 1.412, 12.31], [0.477, 1.61, 7.867], [4.698, 9.013, 7.272], [1.615, 8.083, 7.059], [4.32, 5.418, 13.273], [10.205, 5.782, 9.337], [4.222, 6.594, 6.553], [0.08, 4.157, 11.445], [7.815, 3.284, 10.832], [10.227, 4.294, 7.209], [6.672, 10.283, 8.587], [4.288, 9.251, 11.132], [3.995, 2.243, 13.207], [5.058, 1.201, 6.207], [8.662, 3.744, 16.952], [3.952, 9.093, 5.809], [9.938, 10.233, 9.684], [4.401, 7.62, 5.272], [2.312, 8.982, 5.85], [0.42, 6.954, 6.987], [6.449, 6.507, 11.806], [8.428, 6.353, 7.485], [4.36, 3.413, 9.724], [5.656, 6.439, 7.296], [0.643, 8.217, 11.072], [4.059, 3.789, 8.148], [3.204, 1.562, 11.945], [3.349, 2.447, 10.594], [7.149, 3.19, 9.364], [4.502, 2.638, 5.756], [7.608, 0.792, 7.688], [0.862, 3.185, 7.684], [8.03, 2.126, 8.559], [6.955, 7.766, 10.897], [1.786, 6.936, 13.23], [0.778, 4.883, 10.181], [9.959, 5.845, 7.726], [2.048, 3.235, 6.584], [8.447, 8.419, 11.146], [10.395, 0.1, 8.121], [6.87, 7.209, 9.398], [1.39, 3.783, 9.111], [3.802, 5.15, 5.952], [4.104, 9.699, 9.619], [3.891, 0.075, 11.97], [8.996, 0.065, 7.259], [0.806, 3.743, 14.011], [5.37, 1.723, 13.975], [0.916, 9.347, 7.86], [10.104, 4.14, 13.006], [5.707, 2.521, 9.639], [5.863, 8.91, 11.325], [6.688, 1.162, 6.372], [6.619, 1.704, 12.905], [2.917, 7.122, 7.468], [6.469, 4.216, 12.813], [7.643, 9.481, 15.584], [2.537, 5.934, 17.596], [0.388, 6.196, 19.886], [6.798, 0.324, 24.79], [4.273, 4.952, 17.853], [4.648, 8.549, 19.168], [8.728, 6.1, 23.15], [1.357, 3.748, 20.09], [5.825, 6.122, 18.394], [9.992, 4.06, 22.409], [7.256, 6.388, 15.791], [7.802, 2.481, 18.698], [6.249, 10.202, 16.748], [5.539, 2.872, 15.131], [0.517, 9.63, 15.747], [5.228, 6.936, 20.263], [0.247, 2.482, 21.394], [5.326, 5.9, 23.66], [9.247, 7.6, 21.061], [5.623, 2.362, 21.839], [8.108, 7.365, 18.603], [3.638, 9.492, 23.618], [5.823, 10.147, 19.984], [10.407, 6.002, 21.856], [7.664, 7.678, 22.444], [3.913, 0.202, 20.754], [6.395, 1.828, 19.961], [10.086, 9.43, 17.478], [6.71, 4.902, 24.634], [1.717, 9.703, 13.8], [0.43, 7.601, 22.914], [5.558, 9.943, 23.6], [3.104, 9.144, 17.991], [6.538, 8.487, 20.91], [7.472, 2.767, 22.7], [6.297, 6.137, 21.867], [4.046, 2.732, 20.549], [10.103, 8.071, 14.983], [2.05, 2.563, 22.535], [1.554, 8.565, 19.01], [2.802, 0.635, 22.362], [6.124, 7.971, 23.77], [1.898, 0.509, 17.682], [9.966, 7.843, 18.98], [3.781, 7.515, 21.488], [6.443, 0.356, 21.983], [4.684, 4.187, 22.637], [9.798, 9.714, 20.027], [3.572, 6.632, 24.162], [3.007, 4.25, 21.465], [3.918, 5.263, 19.867], [0.106, 0.49, 18.758], [8.607, 9.358, 23.061], [9.951, 0.892, 22.505], [9.476, 1.982, 19.828], [8.963, 2.487, 24.739], [6.77, 1.703, 16.814], [1.899, 5.726, 22.128], [4.518, 1.378, 23.186], [7.809, 5.632, 17.808], [5.981, 3.806, 17.298], [8.24, 1.016, 23.621], [0.555, 3.522, 16.855], [10.214, 9.357, 21.949], [8.364, 4.143, 23.835], [7.894, 4.32, 19.33], [1.48, 1.056, 20.296], [10.042, 6.076, 17.527], [2.522, 7.759, 22.918], [1.517, 9.69, 22.666], [3.184, 1.622, 19.11], [1.041, 5.012, 18.406], [3.188, 3.193, 17.831], [0.727, 6.181, 14.909], [5.992, 6.552, 15.294], [4.482, 0.395, 18.21], [5.783, 7.502, 14.357], [0.187, 0.896, 14.636], [4.094, 5.173, 14.611], [5.132, 0.323, 14.752], [9.756, 2.97, 16.957], [2.021, 2.704, 15.436], [4.708, 8.865, 16.514], [6.095, 2.807, 16.391], [2.209, 8.651, 16.145], [9.599, 1.661, 17.338], [8.018, 7.993, 14.258], [1.894, 5.918, 10.751], [7.133, 10.19, 18.489], [3.854, 8.871, 14.566], [3.027, 4.559, 15.141], [9.665, 5.621, 13.538]]}, "structure_after_r2SCAN": {"cell_angstrom": [10.5, 10.5, 30.0], "elements": "Si O O Si Si Si Si O O Si Si O Si O O O O O O Si O O Si O O O O Si O Si O Si O O O O O O Si O O O Si O Si O Si Si O Si O Si Si O O Si O O O O O O O Si O Si O O O O O O O O O O Hf O O O O O O Hf Hf O Hf Hf Hf Hf O Hf O O Hf Hf Hf O O O O O O Hf Hf O O O O O O O Hf O O Hf O O O O O Hf O Hf O O O O O O O Hf O Hf O Hf Hf O O O Hf O Hf Hf O Bi B O O O B O B Bi O B O O Bi O O Bi O O", "tags": "11100111110010101000110110011010100010101011100001110010100110110111010111121121121111111211121121112122112111212211122121112212122112112111221111111111111111111111", "positions_angstrom": [[0.795, 0.435, 13.128], [4.804, 4.751, 10.658], [3.357, 8.07, 11.435], [3.596, 3.694, 6.6], [5.059, 10.08, 8.42], [7.53, 3.114, 12.385], [5.502, 5.321, 12.041], [10.055, 10.271, 12.273], [8.932, 3.194, 13.15], [1.896, 7.326, 11.62], [6.963, 6.134, 8.188], [6.933, 4.547, 8.478], [9.926, 9.296, 10.971], [4.485, 0.013, 5.21], [5.003, 5.957, 15.503], [4.47, 0.942, 7.724], [1.644, 1.477, 12.193], [0.477, 1.61, 7.867], [4.698, 9.013, 7.272], [1.615, 8.083, 7.059], [4.375, 5.552, 13.185], [10.212, 5.792, 9.328], [4.222, 6.594, 6.553], [0.131, 4.238, 11.45], [7.88, 3.335, 10.81], [10.227, 4.294, 7.209], [6.672, 10.283, 8.587], [4.314, 9.306, 11.108], [4.021, 2.354, 13.115], [5.058, 1.201, 6.207], [8.757, 3.972, 16.754], [3.952, 9.093, 5.809], [9.957, 10.28, 9.676], [4.401, 7.62, 5.272], [2.312, 8.982, 5.85], [0.42, 6.954, 6.987], [6.507, 6.566, 11.732], [8.428, 6.353, 7.485], [4.398, 3.447, 9.712], [5.656, 6.439, 7.296], [0.682, 8.267, 11.019], [4.059, 3.789, 8.148], [3.226, 1.625, 11.89], [3.364, 2.492, 10.534], [7.174, 3.202, 9.372], [4.502, 2.638, 5.756], [7.608, 0.792, 7.688], [0.862, 3.185, 7.684], [8.03, 2.126, 8.559], [6.99, 7.83, 10.841], [1.826, 7.007, 13.174], [0.813, 4.921, 10.167], [9.959, 5.845, 7.726], [2.048, 3.235, 6.584], [8.484, 8.467, 11.084], [10.395, 0.1, 8.121], [6.885, 7.258, 9.346], [1.39, 3.783, 9.111], [3.802, 5.15, 5.952], [4.077, 9.723, 9.594], [3.945, 0.151, 11.923], [8.996, 0.065, 7.259], [0.895, 3.853, 13.987], [5.392, 1.875, 13.904], [0.916, 9.347, 7.86], [10.172, 4.249, 13.02], [5.734, 2.537, 9.657], [5.899, 8.978, 11.247], [6.688, 1.162, 6.372], [6.672, 1.806, 12.877], [2.917, 7.122, 7.468], [6.514, 4.302, 12.757], [7.751, 9.693, 15.431], [2.642, 6.187, 17.461], [0.514, 6.471, 19.734], [6.899, 0.56, 24.63], [4.375, 5.187, 17.715], [4.762, 8.782, 19.033], [8.829, 6.337, 22.989], [1.451, 3.985, 19.943], [5.935, 6.335, 18.243], [10.093, 4.296, 22.248], [7.35, 6.591, 15.646], [7.905, 2.692, 18.535], [6.362, 10.398, 16.606], [5.533, 3.05, 15.035], [0.644, 9.821, 15.687], [5.341, 7.162, 20.116], [0.332, 2.718, 21.246], [5.427, 6.137, 23.499], [9.347, 7.838, 20.909], [5.721, 2.61, 21.685], [8.203, 7.588, 18.437], [3.74, 9.728, 23.457], [5.938, 10.384, 19.847], [10.509, 6.242, 21.706], [7.766, 7.915, 22.283], [4.018, 0.441, 20.587], [6.499, 2.073, 19.802], [10.13, 9.655, 17.36], [6.811, 5.138, 24.473], [1.799, 9.833, 13.724], [0.531, 7.838, 22.753], [5.659, 10.179, 23.439], [3.225, 9.376, 17.873], [6.648, 8.72, 20.752], [7.573, 3.003, 22.54], [6.408, 6.363, 21.699], [4.138, 2.961, 20.382], [10.213, 8.235, 14.945], [2.151, 2.8, 22.374], [1.628, 8.921, 18.885], [2.903, 0.872, 22.202], [6.225, 8.207, 23.609], [1.97, 0.746, 17.457], [10.031, 8.096, 18.858], [3.894, 7.735, 21.333], [6.544, 0.592, 21.822], [4.785, 4.424, 22.476], [9.864, 9.967, 19.898], [3.673, 6.868, 24.001], [3.1, 4.477, 21.327], [4.016, 5.486, 19.716], [0.207, 0.705, 18.622], [8.708, 9.594, 22.9], [10.052, 1.128, 22.344], [9.573, 2.208, 19.676], [9.064, 2.724, 24.579], [6.873, 1.913, 16.648], [2.0, 5.963, 21.967], [4.62, 1.614, 23.026], [7.92, 5.849, 17.649], [6.064, 4.006, 17.168], [8.341, 1.252, 23.46], [0.655, 3.756, 16.757], [10.316, 9.595, 21.807], [8.465, 4.379, 23.674], [8.031, 4.536, 19.159], [1.583, 1.304, 20.121], [10.149, 6.292, 17.378], [2.623, 7.996, 22.757], [1.618, 9.927, 22.505], [3.275, 1.852, 18.965], [1.156, 5.26, 18.292], [3.257, 3.419, 17.671], [0.788, 6.314, 14.899], [6.088, 6.768, 15.144], [4.567, 0.628, 18.047], [5.894, 7.713, 14.203], [0.234, 1.022, 14.544], [4.172, 5.351, 14.53], [5.147, 0.49, 14.693], [9.852, 3.2, 16.808], [2.154, 2.869, 15.438], [4.844, 9.021, 16.408], [6.158, 3.004, 16.266], [2.331, 8.812, 16.058], [9.7, 1.895, 17.192], [8.175, 8.176, 14.153], [1.936, 5.982, 10.675], [7.237, 10.424, 18.342], [3.953, 9.002, 14.489], [3.129, 4.732, 15.092], [9.72, 5.73, 13.533]]}, "run_times": ["melt and quench of 2 cells with the learned potential PET-MAD, 64 runs (164 atoms): 2,165 to 8,249 s each on 4 vCPUs (AMD EPYC, Intel Xeon).", "r²SCAN relaxation, 128 runs (164 atoms): 113 to 926 s each on 16 vCPUs (AMD EPYC, Intel Xeon).", "HSE06 single point, 4 runs (164 atoms): 850 to 1,168 s each on 16 vCPUs (Intel Xeon)."]}